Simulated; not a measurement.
{"formula": "Ca3Mg4", "space_group": "P6_3/m", "property": "relaxed structure and formation energy", "method": {"name": "r²SCAN", "program": "dft", "known_error": "On alloys and other crystals with few anions or none in our tests, it missed measured formation enthalpies by 0.05 eV per atom and volumes by 1.5% on average. Its competing phases and elements may have used any of our builds. Put on one zero, their energies agreed within 0.13 meV per atom in nine of ten, but about one magnetic run in fifty ended in another state."}, "notes": ["A learned potential took the relaxation's first steps, and DFT finished it. No distortion of lower symmetry was looked for, except any that an order of spins or orbitals brings, so the crystal may be unstable against one.", "The hull is built from a list of measured and predicted phases of these elements, in the same method. Most of those were relaxed by a learned potential and then loosely by DFT, which in a few left the potential's cell as it was.", "The states at the Fermi level are averaged over about 0.1 eV.", "A label such as Mg1 counts that element's sites, in the structure's order.", "The formation energy is relative to fcc Ca and hcp Mg.", "Our list of phases has no other structure of this formula, so none was compared."], "values": {"formation_energy_eV_per_atom": -0.015, "energy_above_hull_meV_per_atom": 97, "cohesive_energy_eV_per_atom": 1.89, "band_gap_eV": 0.0, "states_at_fermi_level_per_eV_per_atom": 0.76, "unenhanced_sommerfeld_coefficient_mJ_per_K2_per_mol_of_atoms": 1.8, "density_g_per_cm3": 1.69, "volume_Å3_per_atom": 30.52, "magnetic_order": "none", "dimensions_of_bonding": 3, "is_polar": false, "nearest_neighbours_Å": {"Mg–Mg": 3.26, "Ca–Mg": 3.38}, "neighbours": {"Ca": "8 Mg at 3.38 to 3.98 Å and 4 Ca (2 at 3.61 and 2 at 3.79 Å) [anticuboctahedron]", "Mg1": "9 Ca (6 at 3.50 and 3 at 3.62 Å)", "Mg2": "6 Mg (2 at 3.26 and 4 at 3.31 Å) and 5 Ca (1 at 3.38, 3 at 3.41 and 1 at 3.98 Å) [1 more Mg at 3.75 Å]"}, "lowest_mixture_of_other_formulas": [{"formula": "CaMg2", "space_group": "P6_3/mmc", "share_of_atoms": 0.857, "formation_energy_eV_per_atom": -0.131, "structure_is_from": "the Materials Project"}, {"formula": "Ca", "share_of_atoms": 0.143}], "energy_above_that_mixture_meV_per_atom": 97}, "structure": {"cell": {"a": 9.505, "c": 5.461}, "sites": [["Ca", "6h", 0.4503, 0.0918, 0.25], ["Mg", "2c", "1/3", "2/3", 0.25], ["Mg", "6h", 0.046, 0.8293, 0.25]], "relaxed_in": "r²SCAN", "before_relaxation": {"source": "a calculated one from the Open Quantum Materials Database", "space_group": "P6_3/m", "cell": {"a": 9.438, "c": 5.51}, "sites": [["Ca", "6h", 0.4519, 0.0914, 0.25], ["Mg", "2c", "1/3", "2/3", 0.25], ["Mg", "6h", 0.0457, 0.8254, 0.25]]}}, "notes_on_the_results": {"notes": ["No moments survive from a start with parallel spins. The first, coarse run had moments, which died in the relaxation."]}, "run_times": {"relaxation_and_ground_state": ["The learned potential PET-MAD, first guess at the structure, which DFT may not use (14 atoms): 13 s on 4 vCPUs (AMD EPYC).", "r²SCAN single point, 2 runs (14 atoms): 13 s (112 k-points, light settings) and 33 s (36 k-points, spin-polarised) on 4 vCPUs (Intel Xeon).", "r²SCAN single point, 2 runs (14 atoms): 9 s (243 k-points) and 11 s (112 k-points, spin-polarised, light settings) on 16 vCPUs (Intel Xeon).", "r²SCAN relaxation, 2 runs (14 atoms, 112 k-points, spin-polarised, 5 steps): 16 to 22 s each on 16 vCPUs (Intel Xeon).", "r²SCAN single point with band energies (14 atoms, 112 k-points, bands at 91 k-points): 22 s on 16 vCPUs (Intel Xeon).", "Together these used 25 vCPU-minutes."]}}